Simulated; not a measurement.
{"molecule": "OsO4", "what": "The cross section and rate for the ionisation of osmium tetroxide by electrons, with its polarisability, in the gas", "formula": "O4Os", "about": "Each species is calculated as one molecule in vacuum, in its lowest form found. Molecules are chosen to fill series, and some have never been made.", "series": ["The ions of MO4, in the gas", "The ions of OsOₙ, in the gas"], "method": {"structure": "The lowest form found of the neutral, a singlet, from starts that the learned potential OrbMol-v2 proposed. It was relaxed in ωB97X-D3(BJ), in PySCF.", "cross_section": "The binary-encounter-Bethe (BEB) model of Kim and Rudd (Phys. Rev. A 50, 3954), a formula with no fitted constant, on the binding and kinetic energies of Hartree–Fock orbitals from PySCF 2.15.1. Those are in def2-TZVP. The level with the largest share (87%) of the orbital that ωB97X-D3(BJ)'s ion lacks is moved to ωB97M-V's vertical ionisation energy, as is any that lies above that, and the others keep Hartree–Fock's energies, which are often too deep. The rates depend strongly on those levels, so they're rougher than the peak. It's the total over all the ions that a collision gives, but leaves out excitation followed by autoionisation. Orbitals of like energies are listed together. Atoms beyond Ne have that basis uncontracted, and SBKJC core potentials, after Huo and Kim (Chem. Phys. Lett. 319, 576). Ionisation from those cores is left out.", "on_G₀W₀'s_levels": "The same sum, on ωB97X-D3(BJ)'s orbitals in that basis, with their binding energies from PySCF's G₀W₀ (density-fitted, by analytic continuation), and with no level moved. Each estimates a band of the photoelectron spectrum, without spin–orbit coupling, though beyond about 20 eV a real band often breaks up into satellites. Levels that DFT puts deeper than 40 eV only keep DFT's energies, and are marked so. A level's make-up is Löwdin's, in the free atoms' orbitals.", "dipole_and_polarisability": "ωB97M-V without its VV10 term, in PySCF, with all electrons in x2c-TZVPPall and diffuse functions. The polarisability is the electronic part alone, from the dipole in small static fields."}, "checks_against_measurements": ["On 1 measured peak cross section of a transition metal's compound, BEB on Hartree–Fock's levels is off by 0.30 Å² (2.0%), but that is too few to judge. BEB on G₀W₀'s levels is off by 9.7%.", "The rates, and the cross sections away from the peak, aren't checked.", "On 23 measured first photoelectron bands of transition metals' compounds (mostly closed shells), G₀W₀ is off by a mean of 0.25 eV (2.6%) and at most 0.7 eV, which passes the limit of 5% that was set beforehand. Their deeper levels aren't checked.", "On 16 measured polarisabilities (of hydrides, halides, three metallocenes and OsO4), ωB97M-V is off by a mean of 0.31 Å³ (3.6%), which passes the limit of 6% that was set beforehand, as do its trends. Its mean signed error is -2.2%, and its largest is 0.93 Å³. Its differences between related molecules are 11% off, and 23 of the 23 that are clearly not zero have the right sign."], "doubts": ["Some of these results are doubtful; see the notes after them."], "vertical_ionisation_energy_eV": {"ωB97M-V": 12.74, "PBE0-D3(BJ)": 12.64, "r²SCAN-D4": 12.55, "B2GP-PLYP-D3(BJ)": 13.32, "CCSD(T)": 12.77}, "Hartree–Fock_orbitals_[binding_eV,kinetic_eV,electrons]": [[14.5, 64.3, 6, "moved to the ionisation energy"], [15.5, 61.5, 6], [17.1, 64.3, 2], [20.2, 61.5, 6], [20.3, 51.6, 4], [36.8, 81.9, 6], [37.6, 77.3, 2], [71.0, 56.6, 6], [116.3, 43.2, 2], [562.7, 794.7, 8]], "BEB_cross_section_Å²": {"15 eV": 0.328, "20 eV": 1.51, "30 eV": 4.21, "50 eV": 7.01, "70 eV": 8.1, "100 eV": 8.53, "200 eV": 7.6, "500 eV": 4.9, "1000 eV": 3.08}, "its_peak": {"eV": 104, "Å²": 8.53}, "BEB_rate_coefficient_for_Maxwellian_electrons_m³_per_s": {"kT = 2 eV": {"value": 4.8e-17, "with_the_methods'_highest_and_lowest_ionisation_energies": [3.6e-17, 5.3e-17]}, "kT = 3 eV": {"value": 6.1e-16, "with_the_methods'_highest_and_lowest_ionisation_energies": [5.1e-16, 6.5e-16]}, "kT = 5 eV": {"value": 5.7e-15, "with_the_methods'_highest_and_lowest_ionisation_energies": [5.2e-15, 5.9e-15]}, "kT = 10 eV": {"value": 4e-14, "with_the_methods'_highest_and_lowest_ionisation_energies": [3.8e-14, 4.1e-14]}}, "on_G₀W₀'s_levels": {"G₀W₀_levels_[binding_eV,kinetic_eV,electrons,make-up]": [[12.8, 67.1, 6, "99% O 2p"], [13.6, 63.7, 6, "97% O 2p"], [15.0, 66.3, 2, "87% O 2p"], [17.4, 62.0, 6, "51% O 2p, 35% Os 5d"], [17.6, 52.3, 4, "54% Os 5d, 45% O 2p"], [30.8, 81.9, 8, "80% O 2s"], [63.0, 56.6, 6, "96% Os 5p", "DFT's"], [103.6, 43.7, 2, "96% Os 5s", "DFT's"], [525.5, 793.9, 8, "100% O 1s", "DFT's"]], "BEB_cross_section_Å²": {"15 eV": 0.477, "20 eV": 2.23, "30 eV": 5.32, "50 eV": 8.47, "70 eV": 9.61, "100 eV": 9.98, "200 eV": 8.76, "500 eV": 5.58, "1000 eV": 3.5}, "its_peak": {"eV": 98, "Å²": 9.98}, "BEB_rate_coefficient_for_Maxwellian_electrons_m³_per_s": {"kT = 2 eV": 6.6e-17, "kT = 3 eV": 8.4e-16, "kT = 5 eV": 7.7e-15, "kT = 10 eV": 5.1e-14}, "agreement": "Its first level, at 12.81 eV, is 1% above ωB97M-V's vertical ionisation energy. Its peak is 17% above that on Hartree–Fock's levels, and its rate at kT = 3 eV is 38% above theirs."}, "in_ωB97M-V": {"dipole_moment_D": 0.0, "mean_polarisability_Å³": 7.2}, "atoms_in_ωB97X-D3(BJ)_Å": "Os 0.000 0.000 0.000; O 1.352 -0.820 -0.582; O 0.365 1.637 0.166; O -0.439 -0.633 1.498; O -1.279 -0.183 -1.082", "notes_on_the_results": {"doubts": ["ωB97M-V's vertical ionisation energy is 0.39 eV (3%) above the measured value that our check had for this molecule. Either may be at fault.", "In the reference determinant of CCSD(T), OsO4⁺ at the neutral's structure is a mixture of spins (⟨S²⟩ is 0.96, against 0.75 for a pure doublet), which makes CCSD(T) and B2GP-PLYP-D3(BJ) less sure."]}, "run_times": ["ωB97X-D3(BJ) relaxations of a neutral species, with its vibrations, and its single points in four functionals and with spin–orbit coupling, and its ions at that structure, its Hartree–Fock orbitals and its dipole in small fields, in PySCF (5 atoms): 592 s on 4 vCPUs (AMD EPYC).", "ωB97X-D3(BJ) single points of a neutral and its cation, with the neutral's Hartree–Fock orbitals and G0W0 levels, in PySCF (5 atoms): 31 s on 4 vCPUs (AMD EPYC)."]}